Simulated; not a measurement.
{"defect": "interstitial Cl", "place": "1.7 Å into the amorphous SiO₂ from interface 4, the lower (001) face of Si under SiO₂", "stack": "HfO₂/SiO₂ on Si(001) (model 2)", "series": ["an interstitial at one place by the interface (at atom O236) in a stack of HfO₂/SiO₂ on Si(001) (model 2), by its element"], "model": "The clean cell has 289 atoms and is 10.9 × 10.9 Å in the plane. It repeats 16 Å of Si, 6 Å of amorphous SiO₂, 11 Å of amorphous HfO₂ and 6 Å of amorphous SiO₂, with no vacuum. The cell is a periodic stack of 16 Å of Si(001), at its own r²SCAN lattice in the plane, and 11 Å of amorphous HfO₂, of about 9.3 g/cm³, with 6 Å of amorphous SiO₂ between them on each side. The channel's two faces have 24 Si–O and 4 Si–H bonds, and 2 Si–Si between their own atoms. The film has just enough oxygen to close every shell. The learned potentials NEP89 and PET-MAD melted the film and cooled it over about 160 ps, with restraints that kept the faces' chosen bonds, the layers and a small dipole, and kept it from crystallising. It was chosen from several such quenches for a clean gap and a weak field in the channel, in r²SCAN. r²SCAN made and undid 48 defects in it, to let it settle, and relaxed its atoms and its period. A real interface has many local structures, and this is only one model. The disorder of so small a cell leaves a built-in field of about 0.6 V/nm in the film, in HSE06, which shifts its levels with depth.", "method": "Plane-wave PAW DFT in our DFT code, with waves that fade out about a cutoff of 510 eV and end at 561, the one k-point (¼, ¼, ¼) and 0.01 eV of Gaussian smearing. The meta-GGA r²SCAN and the screened hybrid HSE06 each relaxed all the atoms, at a fixed lattice. The learned potential PET-MAD, which knows no charge, relaxed 74 starts near this site and proposed 24 forms. Rough neutral single points, and then the relaxed states' orbitals, suggested which charges could be stable with the Fermi level between about -1.6 and 2.7 eV on HSE06's scale below. No charge past ±4 was tried, nor past ±2 in a cell that differs from the clean one only by an O atom or an added H. r²SCAN relaxed the likeliest forms, and some that were built by rule, with the charge +3, +2, +1, 0 or −1. In each charge that it held, it also relaxed any new form among the lowest two that another learned potential found from those forms and 32 or more distortions. That search had two rounds, whose starts and forms are counted together, repeats included. The second had more and other distortions, and handed up to twice as many forms to r²SCAN. HSE06 relaxed the lowest of them and further starts, with the charge +1, 0 or −1. Each charge's lowest state was then solved again, in every functional, with a free spin and a search for lower electronic states. A charge counts only if it stays at the defect. Its periodic images are removed by this study's own solution of Komsa and Pasquarello's model, with a Gaussian charge and a fitted dipole between layers of calculated permittivity, lined up at the far atoms. As a check, HSE06 relaxed each state again in a cell of twice the area, without that search. A layer's band edges are calculated apart, in the same functional on a k-mesh, and lined up by the potential at its inner atoms. They are the bulk material's, and lack a thin layer's confinement, though a monolayer's are those of the lone sheet. A crystal's have r²SCAN's shift from spin–orbit coupling, which nothing else has, and a glass's lie in the tails of its bands. No energy has vibrations or temperature.", "known_errors": "Against 10 measured levels of dangling bonds at Si and SiC under SiO₂, HSE06 was 0.58 eV off on average (28% of the gap). That failed our check, as it did no better between like cases than predicting no change. On Si its +1/0 levels were on average 0.31 eV too low (28%), and its 0/−1 levels 0.13 eV too high (12%). On SiC those of a C adatom over a second-layer C, which may not be the measured centre, were 2.01 eV too high (62%). Against 46 measured levels of main-group defects in bulk crystals, placed in the middle of such stacks' channels, HSE06 gave a value for 43, and was 0.13 eV off on average (7% of the gap). That missed our marks, but beat predicting no change between like cases. Against 24 measured levels of transition metals placed likewise, HSE06 was 0.18 eV off on average (13% of the gap). That passed our check. Against 9 measured levels in insulators, which are less surely assigned, HSE06 gave a value for 7, and was 0.54 eV off on average (8% of the insulator's calculated gap), mostly too low. That missed our marks, but beat predicting no change between like cases. Against 36 measured valence offsets at insulators, HSE06 was 0.73 eV off on average (36% of their size), mostly too low. That missed our marks, but beat predicting no change between like cases. HSE06's isotropic hyperfine couplings were a median of 22% from 9 measured ones. That missed our marks, but beat predicting no change between like cases. This stack's HSE06 barrier for holes from Si into amorphous SiO₂, as a mean over its interfaces, is 0.63 eV (14%) under the median of 4 laboratories' measurements. This stack's HSE06 barrier for holes from amorphous HfO₂ into amorphous SiO₂, as a mean over its interfaces, is 0.32 eV (32%) under the median of 2 laboratories' measurements. This stack's HSE06 barrier for electrons from the valence edge of Si into amorphous SiO₂, as a mean over its interfaces, is 0.60 eV (14%) under the median of 2 laboratories' measurements. A 4×4 k-mesh moved r²SCAN's formation energies of seven defects by up to 0.03 eV (about 1%) in a stack on Si that is 12 Å wide, and a Si vacancy's by 0.18 eV (about 5%) in one of 11 Å. The search for forms had one round unless the method says two, and it can miss a lower one, above all in a glass. After one round, a harder search put some charge over 0.1 eV lower in r²SCAN in 18 of 70 random defects, by 0.55 eV on average (19% of those formation energies) and up to 1.3. After two, a third round did so in 8 of 50 others, by 0.47 eV on average (23% of those formation energies) and up to 1.0. A state with fewer than two unpaired electrons had our DFT code's light search for lower electronic states, and its standard one lowered none of 180 such states. In 139 defects, VASP's r²SCAN levels on the same structures differed by 0.02 eV on average (0.8% of the first layer's HSE06 gap).", "notes": ["In HSE06's charge +1 and 0 the defect's rebonding has left Si12 short of a bond, about 5 Å away and 1.9 Å into the Si from interface 4, the lower (001) face of Si under SiO₂. In charge 0 an unpaired electron is centred there. A carrier on such an atom counts as staying at the defect, but the place given and the model of the images don't follow it there. ", "A cell of twice the area moves HSE06's energy of charge +1 by +0.22 eV, so the values aren't converged to better than that.", "The defect may have further levels in its own layer's wider gap, since a charge whose orbital lies in the bands of Si can't be kept on it here.", "In charge −1 it lies 1.5 Å into the amorphous SiO₂ from interface 3, the second interface of SiO₂ with HfO₂."], "conventions": "Edges, levels and orbitals count from each functional's own valence edge of Si, where that layer comes nearest to the defect. A formation energy has the Fermi level there, and exchanges atoms with Cl₂ molecules. Atoms keep their numbers in the clean stack. The near atoms' places count from the defect's centre, with z across the layers. Each is at its periodic image nearest that, so a bond may cross the cell's edge. An IAO charge is an atom's charge in our DFT code's intrinsic atomic orbitals. A distortion includes any shift of whole layers against each other, which so small a cell can exaggerate.", "band_edges_eV": {"HSE06": {"Si": {"valence": 0.0, "conduction": 1.13}, "amorphous HfO₂": {"valence": -2.75, "conduction": 2.81}, "amorphous SiO₂": {"valence": -3.68, "conduction": 3.79}}, "HISS": {"Si": {"valence": 0.0, "conduction": 1.41}, "amorphous HfO₂": {"valence": -3.12, "conduction": 3.23}, "amorphous SiO₂": {"valence": -4.18, "conduction": 4.36}}, "TASK": {"Si": {"valence": 0.0, "conduction": 1.0}, "amorphous HfO₂": {"valence": -2.51, "conduction": 2.81}, "amorphous SiO₂": {"valence": -3.45, "conduction": 5.05}}, "r²SCAN": {"Si": {"valence": 0.0, "conduction": 0.76}, "amorphous HfO₂": {"valence": -2.27, "conduction": 2.17}, "amorphous SiO₂": {"valence": -3.1, "conduction": 3.26}}, "G₀W₀ from HSE06, in the bulk crystal, on HSE06's scale, with no like correction to the defect's levels": {"known_error": "G₀W₀'s edges aren't shown to be better than the hybrids'. It has no vertex terms or vibrations, its gap of Si is 1.41 eV, or 26% over the 1.12 measured at room temperature, and a start from r²SCAN made seven crystals' gaps 6 to 15% narrower.", "Si": {"valence": -0.55, "conduction": 0.86}}}, "lowest held charges as the Fermi level rises through the gap of Si": {"HSE06": ["+1", "0", "−1"], "HISS": ["+1", "0", "−1"], "TASK": ["+1", "0", "−1"], "r²SCAN": ["+1", "0", "−1"]}, "charge_transition_levels": [{"charges": "+1/0", "eV": {"HSE06": 0.26, "HISS": 0.33, "TASK": 0.11, "r²SCAN": 0.09}, "against Si": {"in the gap": ["HSE06", "HISS", "TASK", "r²SCAN"]}, "in_HSE06": {"both_charges_can_be_the_lowest": true, "mass_weighted_distortion_angstrom_root_u": 2.2, "from the edges of Si, eV": {"over_valence": 0.26, "under_conduction": 0.86}, "from the edges of amorphous HfO₂, eV": {"over_valence": 3.01, "under_conduction": 2.55}, "from the edges of amorphous SiO₂, eV": {"over_valence": 3.95, "under_conduction": 3.53}, "at the fixed atoms of charge 0": {"vertical_level_eV": 0.11, "relaxation_energy_eV": 0.15}, "eV in a cell of twice the area": 0.12}}, {"charges": "0/−1", "eV": {"HSE06": 0.8, "HISS": 0.96, "TASK": 0.85, "r²SCAN": 0.43}, "against Si": {"in the gap": ["HSE06", "HISS", "TASK", "r²SCAN"]}, "in_HSE06": {"both_charges_can_be_the_lowest": true, "mass_weighted_distortion_angstrom_root_u": 33.4, "note": "The two charges differ in their bonds, so the distortion and any relaxation energy include that rebonding, which may have a barrier.", "from the edges of Si, eV": {"over_valence": 0.8, "under_conduction": 0.32}, "from the edges of amorphous HfO₂, eV": {"over_valence": 3.55, "under_conduction": 2.0}, "from the edges of amorphous SiO₂, eV": {"over_valence": 4.49, "under_conduction": 2.98}, "at the fixed atoms of charge 0": {"relaxation_energy_eV": 0.36}, "eV in a cell of twice the area": 0.83}}], "U = E(q+1) + E(q−1) − 2E(q), in eV, by q": {"0": {"HSE06": 0.54, "HISS": 0.63, "TASK": 0.73, "r²SCAN": 0.34}}, "charge_states": [{"charge": "+1", "formation_energy_eV": {"HSE06": -0.87, "HISS": -1.0, "r²SCAN": -1.01}, "in_HSE06": {"net_spin_moment_mu_B": 0, "atoms": [{"atom": "Cl290", "bonds_angstrom": {"Si2": 2.038}, "iao_charge": -0.26}, {"atom": "Si2", "bonds_angstrom": {"O112": 1.617, "O110": 1.624, "Cl290": 2.038, "Si13": 2.338}, "bond_angles_degrees": [106.8, 107.1, 108.0, 108.1, 111.7, 114.9], "iao_charge": 1.26, "iao_charge_in_the_clean_stack": 1.09}, {"atom": "Si12", "bonds_angstrom": {"Si20": 2.313, "Si17": 2.321, "Si3": 2.345}, "bond_angles_degrees": [107.8, 117.1, 125.5], "iao_charge": 0.15, "iao_charge_in_the_clean_stack": -0.2}], "new_bonds_angstrom": {"Si2–Cl290": 2.04}, "broken_bonds_angstrom": {"Si2–Si12": 3.59}, "largest_move_of_a_host_atom_angstrom": {"within 5 Å": 1.02, "beyond": 0.26}, "included_correction_for_periodic_images_eV": -0.16, "near_atoms_angstrom": {"Cl290": [-0.02, 0.06, 0.0], "Si2": [-0.37, 1.29, 1.59], "O110": [-1.9, 1.01, 2.07], "H114": [0.02, -2.88, 0.99], "O112": [-0.29, 2.85, 1.16], "O115": [2.99, -0.81, 0.62], "O260": [1.24, 2.82, -0.94], "O167": [-1.04, -1.08, -2.98], "O111": [-3.27, -0.92, 0.81], "Si13": [1.06, 0.67, 3.32], "Si5": [2.98, -0.2, 2.16], "Si1": [-2.9, -0.29, 2.26], "O181": [-3.45, 1.25, -0.66], "Si276": [0.45, 3.8, 0.06], "Si155": [-3.93, -0.29, -0.53], "O151": [-3.42, -1.03, -1.88], "Si286": [-2.53, -0.5, -3.11], "Si12": [-1.99, 3.72, 3.68], "Si17": [-3.23, 2.12, 4.82], "Si3": [-2.83, 5.17, 2.04], "Si20": [-0.38, 4.87, 4.88]}}, "change of HSE06's formation energy in a cell of twice the area, eV": 0.22}, {"charge": "0", "formation_energy_eV": {"HSE06": -0.61, "HISS": -0.67, "r²SCAN": -0.91}, "in_HSE06": {"net_spin_moment_mu_B": 1, "atoms": [{"atom": "Cl290", "bonds_angstrom": {"Si2": 2.053}, "iao_charge": -0.29}, {"atom": "Si12", "bonds_angstrom": {"Si20": 2.314, "Si17": 2.327, "Si3": 2.332}, "bond_angles_degrees": [105.1, 114.2, 120.6], "iao_charge": -0.1, "iao_charge_in_the_clean_stack": -0.2}, {"atom": "Si2", "bonds_angstrom": {"O112": 1.612, "O110": 1.618, "Cl290": 2.053, "Si13": 2.33}, "bond_angles_degrees": [105.6, 107.2, 108.4, 109.1, 109.8, 116.2], "iao_charge": 1.26, "iao_charge_in_the_clean_stack": 1.09}], "new_bonds_angstrom": {"Si2–Cl290": 2.05}, "broken_bonds_angstrom": {"Si2–Si12": 3.45}, "largest_move_of_a_host_atom_angstrom": {"within 5 Å": 1.05, "beyond": 0.09}, "hirshfeld_spins": {"Si12": 0.51}, "hyperfine_couplings_MHz": [{"atom": "Si12", "isotope": "Si-29", "isotropic": -236.7, "principal_values": [-374.3, -168.2, -167.4]}, {"atom": "Si28", "isotope": "Si-29", "isotropic": -43.2, "principal_values": [-52.9, -39.1, -37.7]}, {"atom": "Si27", "isotope": "Si-29", "isotropic": -26.9, "principal_values": [-34.8, -23.4, -22.4]}, {"atom": "Si3", "isotope": "Si-29", "isotropic": 22.0, "principal_values": [17.4, 24.1, 24.5]}], "localised_orbitals": [{"eV": 0.06, "spin": "up", "filling": 1.0, "share_on_the_near_atoms": 0.53, "largest_shares": {"Si12": 0.3}}], "included_correction_for_periodic_images_eV": 0.0, "near_atoms_angstrom": {"Cl290": [0.0, 0.0, 0.0], "Si2": [-0.39, 1.26, 1.57], "O110": [-1.93, 0.95, 2.0], "O112": [-0.3, 2.78, 1.06], "H114": [0.02, -2.9, 1.02], "O115": [2.99, -0.81, 0.63], "O260": [1.26, 2.83, -0.98], "O167": [-1.03, -1.08, -2.99], "Si13": [1.04, 0.67, 3.31], "O111": [-3.31, -0.96, 0.8], "Si5": [2.97, -0.2, 2.18], "Si1": [-2.92, -0.33, 2.27], "O181": [-3.46, 1.23, -0.67], "Si276": [0.46, 3.79, 0.05], "Si155": [-3.94, -0.32, -0.53], "Si286": [-2.52, -0.51, -3.11], "O151": [-3.41, -1.04, -1.89], "Si12": [-1.87, 3.62, 3.61], "Si17": [-3.23, 2.16, 4.82], "Si3": [-2.81, 5.12, 2.09], "Si20": [-0.44, 4.88, 4.91]}}, "change of HSE06's formation energy in a cell of twice the area, eV": 0.08}, {"charge": "−1", "formation_energy_eV": {"HSE06": 0.19, "HISS": 0.29, "r²SCAN": -0.48}, "in_HSE06": {"net_spin_moment_mu_B": 0, "atoms": [{"atom": "Cl290", "bonds_angstrom": {"Si247": 2.111, "Hf183": 2.75}, "bond_angles_degrees": [96.5], "iao_charge": -0.21}, {"atom": "Hf150", "bonds_angstrom": {"O224": 2.012, "O274": 2.078, "O149": 2.145, "O207": 2.162, "O234": 2.203, "O265": 2.263}, "iao_charge": 1.61, "iao_charge_in_the_clean_stack": 1.61}, {"atom": "O154", "bonds_angstrom": {"Hf225": 2.084, "Hf237": 2.103, "Hf188": 2.155}, "bond_angles_degrees": [100.1, 102.1, 107.4], "iao_charge": -0.79, "iao_charge_in_the_clean_stack": -0.81}, {"atom": "Hf158", "bonds_angstrom": {"O129": 2.016, "O263": 2.097, "O202": 2.098, "O185": 2.104, "O234": 2.116, "O274": 2.176}, "iao_charge": 1.56, "iao_charge_in_the_clean_stack": 1.55}, {"atom": "O207", "bonds_angstrom": {"Hf150": 2.162, "Hf172": 2.17, "Hf213": 2.387, "Hf267": 2.476}, "bond_angles_degrees": [88.3, 95.2, 96.0, 116.4, 125.0, 134.2], "iao_charge": -0.84, "iao_charge_in_the_clean_stack": -0.84}, {"atom": "O179", "bonds_angstrom": {"Si218": 1.631, "Hf269": 1.987}, "bond_angles_degrees": [150.7], "iao_charge": -0.86, "iao_charge_in_the_clean_stack": -0.89}, {"atom": "Hf250", "bonds_angstrom": {"O235": 1.935, "O144": 1.986, "O175": 1.993, "O192": 2.064, "O138": 2.278, "O171": 2.516}, "iao_charge": 1.59, "iao_charge_in_the_clean_stack": 1.61}, {"atom": "Hf183", "bonds_angstrom": {"O272": 1.976, "O195": 1.983, "O139": 2.057, "O121": 2.08, "O193": 2.085, "Cl290": 2.75}, "iao_charge": 1.54, "iao_charge_in_the_clean_stack": 1.64}], "new_bonds_angstrom": {"Hf134–O166": 2.59, "O149–Hf150": 2.15, "O171–Hf250": 2.52, "Hf183–Cl290": 2.75, "Hf197–O212": 2.6, "O208–Hf267": 2.57, "Si247–Cl290": 2.11}, "broken_bonds_angstrom": {"Hf150–O154": 2.83, "Hf158–O207": 2.92, "O179–Hf250": 3.04, "Hf183–O262": 3.94, "Si247–O272": 2.98}, "largest_move_of_a_host_atom_angstrom": {"within 5 Å": 1.82, "beyond": 0.87}, "included_correction_for_periodic_images_eV": -0.17, "near_atoms_angstrom": {"O110": [-1.81, 0.92, 1.85], "O112": [-0.24, 2.8, 0.96], "H114": [0.03, -2.78, 1.09], "O115": [3.0, -0.68, 0.58], "Si2": [-0.71, 2.05, 2.3], "O260": [1.21, 3.0, -1.07], "O111": [-3.29, -0.95, 0.79], "O181": [-3.27, 1.03, -0.91], "Si13": [1.01, 0.84, 3.34], "Si5": [2.92, -0.06, 2.13], "O167": [-1.25, -1.18, -3.19], "Si1": [-2.87, -0.26, 2.2], "Si276": [0.45, 3.89, 0.02], "Si155": [-3.88, -0.45, -0.64], "Cl290": [-1.57, 1.92, -3.2], "O151": [-3.46, -1.42, -1.84], "Si247": [-3.27, 2.22, -1.98], "Si286": [-2.86, -1.26, -3.34], "O272": [-3.47, 0.07, -4.04], "Hf183": [-2.95, 1.3, -5.5], "O139": [-1.27, 1.57, -6.66], "O195": [-3.5, 3.17, -5.14], "Hf213": [-2.75, -2.31, -6.28], "O121": [-2.95, -0.29, -6.84], "O263": [-2.25, -4.21, -6.53], "O193": [-4.71, 1.49, -6.61], "Hf172": [-1.4, 0.14, -8.15], "O202": [-1.62, 4.34, -7.11], "O129": [0.15, -3.9, -7.85], "O207": [-1.79, -1.98, -8.43], "Hf267": [0.41, -2.51, -9.44], "Hf158": [-1.53, -4.88, -8.38], "O185": [-0.41, 4.5, -9.32], "O234": [-3.42, -4.2, -9.03], "O224": [-4.22, -1.41, -9.6], "O149": [-1.32, -0.97, -10.75], "O274": [-1.05, -3.79, -10.2], "Hf150": [-2.71, -2.54, -10.3], "O171": [1.6, 0.46, -11.6], "O138": [1.0, 2.82, -11.7], "O265": [-4.06, -2.09, -12.06], "O144": [-0.56, 1.08, -13.1], "O154": [-3.56, -4.62, -12.03], "Hf188": [-5.06, 4.85, -11.41], "O175": [3.01, 2.48, -13.28], "Hf250": [1.2, 1.77, -13.71], "Hf225": [-2.22, 5.06, -13.09], "O192": [1.99, -0.09, -14.16], "Hf269": [0.73, -4.6, -13.87], "Hf237": [-4.65, -3.51, -13.45], "O179": [0.74, 4.56, -14.84], "O235": [1.12, 2.14, -15.61], "Si218": [1.14, 3.65, -16.13]}}, "change of HSE06's formation energy in a cell of twice the area, eV": 0.1, "higher_forms_without_the_electronic_search": {"HSE06": [{"eV_higher": 0.03, "net_spin_moment_mu_B": 0, "new_bonds_angstrom": {"Hf134–O166": 2.52, "Hf183–Cl290": 2.52, "Hf198–Cl290": 2.85}}], "r²SCAN": [{"eV_higher": 0.09, "net_spin_moment_mu_B": 0, "new_bonds_angstrom": {"Hf134–O166": 2.47, "Hf183–Cl290": 2.54, "Hf198–Cl290": 2.84}}, {"eV_higher": 0.32, "net_spin_moment_mu_B": 0, "new_bonds_angstrom": {"Si2–Cl290": 2.09}, "broken_bonds_angstrom": {"Si2–Si12": 3.15}}, {"eV_higher": 0.43, "net_spin_moment_mu_B": 0, "new_bonds_angstrom": {"Si286–Cl290": 2.22}}, {"eV_higher": 1.05, "net_spin_moment_mu_B": 0, "new_bonds_angstrom": {"Si130–Cl290": 2.31, "Hf134–O166": 2.53, "Hf183–O236": 2.8, "Hf198–Cl290": 2.67}}, {"eV_higher": 1.19, "net_spin_moment_mu_B": 0, "new_bonds_angstrom": {"Si130–Cl290": 2.28}}]}}], "charges_tried_and_not_held": {"r²SCAN": {"+3": "a hole lay in the stack's own filled states, wholly or in part", "+2": "a hole lay in the stack's own filled states, wholly or in part"}}, "agreement_of_the_functionals": {"formation_energies_of_one_sign": "2 of 3"}, "run_times": ["r²SCAN relaxation in our DFT code (289 atoms): 183 s on 16 vCPUs (AMD EPYC).", "search of the defect's forms with the learned potential PET-MAD, 2 runs (290 atoms): 349 to 468 s each on 16 vCPUs (Intel Xeon).", "r²SCAN single point with a search for lower states in our DFT code (289 atoms): 187 s on 32 vCPUs (AMD EPYC).", "r²SCAN rough single points on the proposed forms in our DFT code, 3 runs (290 atoms): 349 to 372 s each on 16 vCPUs (AMD EPYC 9755).", "r²SCAN relaxation in our DFT code, 21 runs (289 to 290 atoms): 15 to 70 s each on one H100.", "relaxations with a learned potential, and not DFT, 4 runs (290 atoms): 7 to 13 s each on one shared H100.", "r²SCAN single point with a search for lower states in our DFT code, 4 runs (290 atoms): 20 to 33 s each on one H100.", "HSE06 relaxation in our DFT code (289 atoms): 627 s on 32 vCPUs (AMD EPYC).", "HSE06 single point with a search for lower states in our DFT code (289 atoms): 73 s on one H200.", "HSE06 relaxation in our DFT code, 7 runs (290 to 579 atoms): 28 to 189 s each on one H100.", "HSE06 single point with a search for lower states in our DFT code, 5 runs (290 atoms): 68 to 84 s each on one H100.", "HISS single point with a search for lower states in our DFT code, 3 runs (290 atoms): 83 to 99 s each on one H100.", "HISS single point with a search for lower states in our DFT code (289 atoms): 122 s on one H200.", "TASK single point with a search for lower states in our DFT code, 3 runs (290 atoms): 21 to 34 s each on one H100.", "TASK single point with a search for lower states in our DFT code (289 atoms): 224 s on 32 vCPUs (AMD EPYC).", "HSE06 relaxation in our DFT code (578 atoms): 91 s on one H200."]}